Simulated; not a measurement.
{"formula": "Zr2V3Co", "space_group": "R-3m", "property": "Bader charges", "method": {"name": "r²SCAN, with Bader's analysis of the density", "program": "our DFT code", "known_error": "In our tests on over 100 crystals, our DFT code's and VASP's mean charges of an element differed by 0.01 e in the median, and by about 0.3 e at most, in perchlorates, where our DFT code's match a calculation with all the electrons."}, "notes": ["A Bader charge is not an oxidation state: in a salt it's usually smaller, and in an alloy it also counts how the atoms share the space.", "Our own script averages the atoms' charges, and gives any maximum of the density on a bond between two like atoms of a non-metal or metalloid to those atoms.", "Electrons between the atoms, as in an electride, count as an atom's unless the density has a maximum there.", "The remaining notes are on the crystal's structure and ground state.", "r²SCAN puts the magnetic metals Cr, Fe and Co too low in energy beside many of their compounds, so one that has been made can seem unstable, most of all where that element is among its competing phases."], "values": {"mean_charges_e": {"Zr": 1.17, "V": -0.17, "Co": -1.81}, "mean_basin_volumes_Å3": {"Zr": 15.2, "V": 15.0, "Co": 19.2}}, "structure": {"cell": {"a": 5.139, "c": 12.432}, "sites": [["Zr", "6c", 0, 0, 0.374], ["V", "9d", 0.5, 0, 0.5], ["Co", "3a", 0, 0, 0]], "relaxed_in": "r²SCAN", "starting_structure": "a calculated one from the Alexandria database"}, "ground_state": {"method": "r²SCAN", "program": "our DFT code", "energy_above_hull_meV_per_atom": 12, "magnetic_order": "none"}, "run_times": {"this_property": ["Our DFT code, r²SCAN single point with Bader charges (6 atoms, 1,024 k-points): 20 s on 4 vCPUs (AMD EPYC)."]}}